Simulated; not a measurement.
{"formula": "LiGaH3", "space_group": "P2_1/c", "property": "effective masses", "method": {"name": "r²SCAN without spin–orbit coupling or phonons, as the bare bands' conductivity masses, averaged over each edge's carriers at 300 K", "program": "The DFT code and BoltzTraP2 26.3.1", "known_error": "In our tests against HSE06 with spin–orbit coupling, r²SCAN's mean masses were 8% off for the electrons of 12 semiconductors and 13% off for the holes of nine, which were mostly too light."}, "notes": ["A carrier's mass is the harmonic mean over directions.", "The distance to the next band is the least at one k-point, among the states within 0.1 eV of the edge.", "Coordinates of k are in the reciprocal axes of the conventional cell.", "The remaining notes are on the crystal's structure and ground state.", "The gap in r²SCAN is typically 20 to 30% too narrow, by our tests."], "structure": {"cell": {"a": 5.75, "b": 4.677, "c": 9.037, "beta": 105.1}, "sites": [["Li", "4e", 0.1566, 0.0696, 0.1733], ["Ga", "4e", 0.3316, 0.6228, 0.4163], ["H", "4e", 0.1315, 0.7293, 0.5009], ["H", "4e", 0.1536, 0.0688, 0.7838], ["H", "4e", 0.3996, 0.6092, 0.8281]], "relaxed_in": "r²SCAN", "starting_structure": "a calculated one from the Alexandria database"}, "values": {"electron_mass_mₑ": 0.73, "electron_masses_by_direction_mₑ": {"at 21° from a": 0.42, "along b": 0.71, "along [101]": 3.1}, "electron_density_of_states_mass_mₑ": 1.5, "effective_density_of_conduction_states_at_300_K_per_cm3": 4.6e+19, "conduction_bottom_at": "near k = (0, 0.43, 0)", "distance_to_the_next_conduction_band_eV": 0.0, "hole_mass_mₑ": 1.1, "hole_masses_by_direction_mₑ": {"at 9° from [101]": 0.62, "along b": 1.1, "at 17° from [10−1]": 4.0}, "hole_density_of_states_mass_mₑ": 1.3, "effective_density_of_valence_states_at_300_K_per_cm3": 3.7e+19, "valence_top_at": "zone-boundary point k = (0.5, 0, 0)", "distance_to_the_next_valence_band_eV": 0.33}, "ground_state": {"method": "r²SCAN", "program": "dft", "energy_above_hull_meV_per_atom": 20, "magnetic_order": "none"}, "run_times": {"this_property": ["r²SCAN single point with band energies, 5 runs (20 atoms, 40 k-points): from 9 s (bands at 76 k-points) to 18 s (bands at 320 k-points) on 16 vCPUs (Intel Xeon), summing to 59 s.", "r²SCAN single point with band energies (20 atoms, 40 k-points, bands at 1 k-point): 11 s on 4 vCPUs (Intel Xeon).", "BoltzTraP2, band interpolation and Boltzmann transport (20 atoms, 4 bands, 588 irreducible k-points): 6 s on 4 vCPUs (Intel Xeon).", "Together these used 17 vCPU-minutes."]}}